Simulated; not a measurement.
{"material": "monolayer MoS₂ on Re(10-10)", "family": "contacts to monolayer semiconductors", "design": {"channel": "MoS2", "contact": "Re", "face": "(10-10)"}, "system": "monolayer MoS₂ on Re(10-10)", "channel": "MoS₂", "contact": "Re", "contact_structure": "hcp", "contact_face": "(10-10)", "method": "One unstrained sheet on a slab of the contact, relaxed in r²SCAN+rVV10 by our DFT code, with 0.1 eV of Gaussian smearing, from a structure that the learned potential PET-MAD had chosen and relaxed. The free sheet's HSE06 band edges, with spin–orbit shifts from r²SCAN in VASP, are placed by the electrostatic potential at the sheet's innermost atoms. The values are the cells' weighted mean.", "check_against_measurements": {"summary": "Against published spectra of 18 monolayers on clean conductors (such as those of Bruix et al.), hole barriers were 0.20 eV off (root mean square, and 0.64 at worst), and the change from one channel to another 0.13 eV off, while three monolayer transistors' electron barriers (Xing et al. and Liu et al.) were 0.16 to 0.63 eV under the calculated ones. The change from one contact to another is much less sure: in those spectra it was 0.23 eV off, no better than predicting no change (0.20), and in devices, mostly of thicker flakes that were calculated as one sheet, it was 0.34 eV off against 0.42, a gain that rests on one laboratory's series, with only 5 of 14 large calculated changes measured at half their size or more. One more measured contact gave no result, as its relaxation didn't settle. A later comparison, with one spectrum each of MoSSe, WSSe, PtTe₂, phosphorene, arsenene and PbI₂ (such as that of Sakano et al.), was worse: their hole barriers were 0.38 eV off (0.73 for phosphorene), and a change of channel 0.41 eV, against 0.73 for predicting none. Beyond those, only the dichalcogenides of Mo and W, PtSe₂, InSe and GaSe were compared. The other properties, the metallic compounds and most of the other contacts weren't.", "properties": {"electron barrier": {"bar": "missed, with an error of 0.23 eV in a change of contact in spectra, against 0.20 for predicting no change, though it met the bar in devices and, over all the spectra, for a change of channel", "least_change_taken_as_resolved": "0.45 eV"}, "hole barrier": {"bar": "missed, with an error of 0.23 eV in a change of contact in spectra, against 0.20 for predicting no change, though it met the bar in devices and, over all the spectra, for a change of channel", "least_change_taken_as_resolved": "0.45 eV"}}, "failed": {"a barrier's change between two contacts, against spectra": "an error in a change of 0.23 eV, against a bar of 0.40 and 0.20 for predicting no change, though it beat that against devices"}}, "limits": "This is an ideal, clean and static contact to an undoped sheet, unlike a metal that is evaporated straight onto one. The free sheet's edges are moved rigidly, which leaves out the contact's screening of the gap and the mixing of their states. Barriers read from transistors can be far lower. Only pure Fe, Co and Ni have spin, and no charge density wave is looked for, though a contact's free top layer can relax into one. The sheet can shift one thin slab's work function by up to about 0.3 eV.", "caution": "Some of these results are doubtful; see the notes after them.", "definitions": "The electron barrier is the sheet's conduction edge less the Fermi level, and the hole barrier the Fermi level less its valence edge. The spacing is between the two facing planes of atoms. The work of separation parts the two without letting either relax.", "free_sheet": {"structure": "2H", "lattice_A": [3.172, 3.172], "ionisation_energy_eV": 6.305, "electron_affinity_eV": 4.228}, "values": {"electron_barrier_eV": 0.671, "hole_barrier_eV": 1.406, "work_function_of_slab_underside_eV": 4.803, "vacuum_level_change_on_adding_sheet_eV": 0.045, "rigid_work_of_separation_J_per_m2": 1.702, "spacing_between_outer_planes_A": 2.266}, "cells": [{"contact_thickness": "8 planes", "contact_strains": [-0.0016, -0.0025], "area_A2": 122.01, "weight": 0.5, "values": {"electron_barrier_eV": 0.675, "hole_barrier_eV": 1.402, "work_function_of_slab_underside_eV": 4.818, "vacuum_level_change_on_adding_sheet_eV": 0.033, "rigid_work_of_separation_J_per_m2": 1.718, "spacing_between_outer_planes_A": 2.265}, "largest_force_eV_per_A": 0.039, "structure_from_learned_potential": {"cell_A": [[0.0, 5.495, 0.0], [-22.206, 0.0, 0.0], [0.0, 0.0, 27.27]], "symbols": ["Mo", "S", "S", "Mo", "S", "S", "Mo", "S", "S", "Mo", "S", "S", "Mo", "S", "S", "Mo", "S", "S", "Mo", "S", "S", "Mo", "S", "S", "Mo", "S", "S", "Mo", "S", "S", "Mo", "S", "S", "Mo", "S", "S", "Mo", "S", "S", "Mo", "S", "S", "Re", "Re", "Re", "Re", "Re", "Re", "Re", "Re", "Re", "Re", "Re", "Re", "Re", "Re", "Re", "Re", "Re", "Re", "Re", "Re", "Re", "Re", "Re", "Re", "Re", "Re", "Re", "Re", "Re", "Re", "Re", "Re", "Re", "Re", "Re", "Re", "Re", "Re", "Re", "Re", "Re", "Re", "Re", "Re", "Re", "Re", "Re", "Re", "Re", "Re", "Re", "Re", "Re", "Re", "Re", "Re", "Re", "Re", "Re", "Re", "Re", "Re", "Re", "Re", "Re", "Re", "Re", "Re", "Re", "Re", "Re", "Re", "Re", "Re", "Re", "Re", "Re", "Re", "Re", "Re"], "positions_A": [[-25.004, 3.727, 18.644], [-25.038, 5.529, 20.241], [-25.101, 5.538, 17.068], [-26.623, 6.435, 18.688], [-26.624, 8.312, 20.189], [-26.624, 8.278, 17.081], [-21.867, 3.696, 18.701], [-21.88, 5.564, 20.21], [-21.888, 5.532, 17.089], [-23.494, 6.469, 18.658], [-23.467, 8.283, 20.24], [-23.376, 8.281, 17.057], [-18.716, 3.717, 18.695], [-18.702, 5.549, 20.251], [-18.632, 5.532, 17.076], [-20.261, 6.47, 18.665], [-20.284, 8.278, 20.262], [-20.305, 8.294, 17.122], [-15.519, 3.722, 18.673], [-15.517, 5.531, 20.27], [-15.514, 5.551, 17.14], [-17.097, 6.455, 18.707], [-17.107, 8.304, 20.24], [-17.15, 8.28, 17.088], [-12.317, 3.724, 18.692], [-12.333, 5.548, 20.253], [-12.407, 5.531, 17.071], [-13.935, 6.451, 18.708], [-13.926, 8.306, 20.236], [-13.887, 8.281, 17.089], [-9.169, 3.694, 18.699], [-9.158, 5.565, 20.206], [-9.153, 5.533, 17.087], [-10.78, 6.468, 18.663], [-10.752, 8.278, 20.258], [-10.725, 8.293, 17.117], [-6.038, 3.723, 18.642], [-6.003, 5.529, 20.238], [-5.935, 5.537, 17.066], [-7.545, 6.474, 18.653], [-7.572, 8.282, 20.24], [-7.664, 8.281, 17.053], [-17.703, 2.744, 14.802], [-13.381, 2.745, 14.801], [-8.848, 2.746, 14.827], [-4.433, 2.749, 14.772], [-0.03, 2.746, 14.827], [-17.813, -0.002, 14.812], [-13.274, -0.003, 14.812], [-8.922, 0.0, 14.784], [-4.439, -0.0, 14.842], [0.051, -0.001, 14.787], [-15.541, 4.145, 14.01], [-11.101, 4.111, 14.017], [-6.66, 4.133, 14.012], [-2.216, 4.135, 14.012], [-19.981, 4.11, 14.016], [-15.541, 1.362, 14.017], [-11.102, 1.395, 14.011], [-6.658, 1.373, 14.014], [-2.216, 1.371, 14.015], [-19.981, 1.396, 14.01], [-17.765, 4.121, 12.473], [-13.324, 4.121, 12.473], [-8.882, 4.121, 12.473], [-4.441, 4.121, 12.473], [0.0, 4.121, 12.473], [-17.765, 1.374, 12.473], [-13.324, 1.374, 12.473], [-8.882, 1.374, 12.473], [-4.441, 1.374, 12.473], [0.0, 1.374, 12.473], [-15.544, 5.495, 11.68], [-11.103, 5.495, 11.68], [-6.662, 5.495, 11.68], [-2.221, 5.495, 11.68], [-19.986, 5.495, 11.68], [-15.544, 2.747, 11.68], [-11.103, 2.747, 11.68], [-6.662, 2.747, 11.68], [-2.221, 2.747, 11.68], [-19.986, 2.747, 11.68], [-17.765, 5.495, 10.041], [-13.324, 5.495, 10.041], [-8.882, 5.495, 10.041], [-4.441, 5.495, 10.041], [0.0, 5.495, 10.041], [-17.765, 2.747, 10.041], [-13.324, 2.747, 10.041], [-8.882, 2.747, 10.041], [-4.441, 2.747, 10.041], [0.0, 2.747, 10.041], [-15.544, 1.374, 9.229], [-11.103, 1.374, 9.229], [-6.662, 1.374, 9.229], [-2.221, 1.374, 9.229], [-19.986, 1.374, 9.229], [-15.544, 4.121, 9.229], [-11.103, 4.121, 9.229], [-6.662, 4.121, 9.229], [-2.221, 4.121, 9.229], [-19.986, 4.121, 9.229], [-17.765, 1.374, 7.644], [-13.324, 1.374, 7.644], [-8.882, 1.374, 7.644], [-4.441, 1.374, 7.644], [0.0, 1.374, 7.644], [-17.765, 4.121, 7.644], [-13.324, 4.121, 7.644], [-8.882, 4.121, 7.644], [-4.441, 4.121, 7.644], [0.0, 4.121, 7.644], [-15.544, 2.747, 7.0], [-11.103, 2.747, 7.0], [-6.662, 2.747, 7.0], [-2.221, 2.747, 7.0], [-19.986, 2.747, 7.0], [-15.544, 5.495, 7.0], [-11.103, 5.495, 7.0], [-6.662, 5.495, 7.0], [-2.221, 5.495, 7.0], [-19.986, 5.495, 7.0]]}, "structure_after_dft": {"cell_A": [[0.0, 5.495, 0.0], [-22.206, 0.0, 0.0], [0.0, 0.0, 27.27]], "symbols": ["Mo", "S", "S", "Mo", "S", "S", "Mo", "S", "S", "Mo", "S", "S", "Mo", "S", "S", "Mo", "S", "S", "Mo", "S", "S", "Mo", "S", "S", "Mo", "S", "S", "Mo", "S", "S", "Mo", "S", "S", "Mo", "S", "S", "Mo", "S", "S", "Mo", "S", "S", "Re", "Re", "Re", "Re", "Re", "Re", "Re", "Re", "Re", "Re", "Re", "Re", "Re", "Re", "Re", "Re", "Re", "Re", "Re", "Re", "Re", "Re", "Re", "Re", "Re", "Re", "Re", "Re", "Re", "Re", "Re", "Re", "Re", "Re", "Re", "Re", "Re", "Re", "Re", "Re", "Re", "Re", "Re", "Re", "Re", "Re", "Re", "Re", "Re", "Re", "Re", "Re", "Re", "Re", "Re", "Re", "Re", "Re", "Re", "Re", "Re", "Re", "Re", "Re", "Re", "Re", "Re", "Re", "Re", "Re", "Re", "Re", "Re", "Re", "Re", "Re", "Re", "Re", "Re", "Re"], "positions_A": [[-25.028, 3.684, 18.62], [-25.045, 5.493, 20.193], [-25.096, 5.489, 17.012], [-26.621, 6.409, 18.654], [-26.624, 8.268, 20.173], [-26.622, 8.247, 17.064], [-21.854, 3.657, 18.68], [-21.887, 5.517, 20.197], [-21.871, 5.497, 17.088], [-23.483, 6.418, 18.635], [-23.469, 8.242, 20.192], [-23.393, 8.241, 17.048], [-18.728, 3.658, 18.689], [-18.707, 5.502, 20.227], [-18.648, 5.494, 17.104], [-20.28, 6.44, 18.658], [-20.297, 8.238, 20.245], [-20.304, 8.237, 17.069], [-15.518, 3.694, 18.683], [-15.516, 5.491, 20.274], [-15.517, 5.492, 17.109], [-17.079, 6.404, 18.71], [-17.114, 8.258, 20.234], [-17.129, 8.241, 17.116], [-12.307, 3.659, 18.68], [-12.327, 5.5, 20.222], [-12.392, 5.494, 17.097], [-13.955, 6.404, 18.708], [-13.918, 8.26, 20.23], [-13.912, 8.241, 17.113], [-9.181, 3.658, 18.673], [-9.151, 5.518, 20.19], [-9.167, 5.498, 17.082], [-10.758, 6.44, 18.65], [-10.74, 8.239, 20.236], [-10.726, 8.237, 17.056], [-6.012, 3.683, 18.618], [-5.996, 5.493, 20.189], [-5.94, 5.49, 17.011], [-7.557, 6.42, 18.629], [-7.57, 8.241, 20.189], [-7.645, 8.241, 17.039], [-17.657, 2.738, 14.801], [-13.43, 2.738, 14.796], [-8.84, 2.738, 14.853], [-4.435, 2.738, 14.736], [-0.051, 2.738, 14.848], [-17.864, -0.008, 14.824], [-13.23, -0.008, 14.828], [-8.95, -0.009, 14.755], [-4.444, -0.01, 14.872], [0.076, -0.009, 14.762], [-15.544, 4.159, 14.015], [-11.113, 4.126, 14.018], [-6.662, 4.14, 14.017], [-2.219, 4.141, 14.016], [-19.977, 4.125, 14.018], [-15.545, 1.375, 14.018], [-11.106, 1.404, 14.014], [-6.67, 1.385, 14.019], [-2.212, 1.384, 14.019], [-19.982, 1.406, 14.014], [-17.765, 4.121, 12.468], [-13.324, 4.121, 12.468], [-8.882, 4.121, 12.468], [-4.441, 4.121, 12.468], [0.0, 4.121, 12.468], [-17.765, 1.374, 12.468], [-13.324, 1.374, 12.468], [-8.882, 1.374, 12.468], [-4.441, 1.374, 12.468], [0.0, 1.374, 12.468], [-15.544, 5.495, 11.689], [-11.103, 5.495, 11.689], [-6.662, 5.495, 11.689], [-2.221, 5.495, 11.689], [-19.986, 5.495, 11.689], [-15.544, 2.747, 11.689], [-11.103, 2.747, 11.689], [-6.662, 2.747, 11.689], [-2.221, 2.747, 11.689], [-19.986, 2.747, 11.689], [-17.765, 5.495, 10.062], [-13.324, 5.495, 10.062], [-8.882, 5.495, 10.062], [-4.441, 5.495, 10.062], [0.0, 5.495, 10.062], [-17.765, 2.747, 10.062], [-13.324, 2.747, 10.062], [-8.882, 2.747, 10.062], [-4.441, 2.747, 10.062], [0.0, 2.747, 10.062], [-15.544, 1.374, 9.276], [-11.103, 1.374, 9.276], [-6.662, 1.374, 9.276], [-2.221, 1.374, 9.276], [-19.986, 1.374, 9.276], [-15.544, 4.121, 9.276], [-11.103, 4.121, 9.276], [-6.662, 4.121, 9.276], [-2.221, 4.121, 9.276], [-19.986, 4.121, 9.276], [-17.765, 1.374, 7.688], [-13.324, 1.374, 7.688], [-8.882, 1.374, 7.688], [-4.441, 1.374, 7.688], [0.0, 1.374, 7.688], [-17.765, 4.121, 7.688], [-13.324, 4.121, 7.688], [-8.882, 4.121, 7.688], [-4.441, 4.121, 7.688], [0.0, 4.121, 7.688], [-15.544, 2.747, 7.006], [-11.103, 2.747, 7.006], [-6.662, 2.747, 7.006], [-2.221, 2.747, 7.006], [-19.986, 2.747, 7.006], [-15.544, 5.495, 7.006], [-11.103, 5.495, 7.006], [-6.662, 5.495, 7.006], [-2.221, 5.495, 7.006], [-19.986, 5.495, 7.006]]}}, {"contact_thickness": "10 planes", "contact_strains": [-0.0016, -0.0025], "area_A2": 122.01, "weight": 0.5, "values": {"electron_barrier_eV": 0.667, "hole_barrier_eV": 1.41, "work_function_of_slab_underside_eV": 4.788, "vacuum_level_change_on_adding_sheet_eV": 0.057, "rigid_work_of_separation_J_per_m2": 1.687, "spacing_between_outer_planes_A": 2.267}, "largest_force_eV_per_A": 0.025, "structure_from_learned_potential": {"cell_A": [[0.0, 5.495, 0.0], [-22.206, 0.0, 0.0], [0.0, 0.0, 29.673]], "symbols": ["Mo", "S", "S", "Mo", "S", "S", "Mo", "S", "S", "Mo", "S", "S", "Mo", "S", "S", "Mo", "S", "S", "Mo", "S", "S", "Mo", "S", "S", "Mo", "S", "S", "Mo", "S", "S", "Mo", "S", "S", "Mo", "S", "S", "Mo", "S", "S", "Mo", "S", "S", "Re", "Re", "Re", "Re", "Re", "Re", "Re", "Re", "Re", "Re", "Re", "Re", "Re", "Re", "Re", "Re", "Re", "Re", "Re", "Re", "Re", "Re", "Re", "Re", "Re", "Re", "Re", "Re", "Re", "Re", "Re", "Re", "Re", "Re", "Re", "Re", "Re", "Re", "Re", "Re", "Re", "Re", "Re", "Re", "Re", "Re", "Re", "Re", "Re", "Re", "Re", "Re", "Re", "Re", "Re", "Re", "Re", "Re", "Re", "Re", "Re", "Re", "Re", "Re", "Re", "Re", "Re", "Re", "Re", "Re", "Re", "Re", "Re", "Re", "Re", "Re", "Re", "Re", "Re", "Re", "Re", "Re", "Re", "Re", "Re", "Re", "Re", "Re", "Re", "Re", "Re", "Re", "Re", "Re", "Re", "Re", "Re", "Re", "Re", "Re"], "positions_A": [[-35.231, 3.695, 21.102], [-35.244, 5.565, 22.609], [-35.247, 5.532, 19.489], [-36.858, 6.469, 21.056], [-36.829, 8.281, 22.64], [-36.737, 8.281, 19.458], [-32.082, 3.719, 21.096], [-32.067, 5.547, 22.655], [-31.993, 5.531, 19.476], [-33.622, 6.47, 21.066], [-33.648, 8.278, 22.662], [-33.672, 8.292, 19.522], [-28.881, 3.722, 21.076], [-28.882, 5.531, 22.673], [-28.882, 5.551, 19.544], [-30.464, 6.453, 21.112], [-30.473, 8.305, 22.64], [-30.511, 8.28, 19.492], [-25.684, 3.721, 21.098], [-25.698, 5.549, 22.656], [-25.768, 5.531, 19.477], [-27.302, 6.453, 21.111], [-27.292, 8.304, 22.642], [-27.249, 8.281, 19.491], [-22.532, 3.695, 21.104], [-22.521, 5.565, 22.614], [-22.513, 5.533, 19.491], [-24.14, 6.468, 21.068], [-24.116, 8.278, 22.665], [-24.091, 8.294, 19.527], [-19.399, 3.722, 21.048], [-19.364, 5.529, 22.643], [-19.302, 5.538, 19.475], [-20.909, 6.474, 21.061], [-20.935, 8.283, 22.645], [-21.026, 8.281, 19.458], [-16.159, 3.727, 21.044], [-16.192, 5.529, 22.641], [-16.263, 5.537, 19.465], [-17.779, 6.436, 21.091], [-17.777, 8.313, 22.593], [-17.779, 8.278, 19.483], [-17.764, 2.749, 17.174], [-13.353, 2.746, 17.23], [-8.818, 2.744, 17.203], [-4.5, 2.745, 17.204], [0.038, 2.745, 17.227], [-17.757, -0.0, 17.244], [-13.275, -0.001, 17.186], [-8.931, -0.002, 17.216], [-4.386, -0.003, 17.212], [-0.045, -0.001, 17.188], [-15.539, 4.133, 16.411], [-11.098, 4.11, 16.416], [-6.659, 4.146, 16.409], [-2.219, 4.109, 16.417], [-19.984, 4.134, 16.412], [-15.54, 1.372, 16.414], [-11.098, 1.396, 16.41], [-6.659, 1.362, 16.416], [-2.22, 1.396, 16.41], [-19.982, 1.37, 16.415], [-17.765, 4.121, 14.876], [-13.324, 4.121, 14.876], [-8.882, 4.121, 14.876], [-4.441, 4.121, 14.876], [0.0, 4.121, 14.876], [-17.765, 1.374, 14.876], [-13.324, 1.374, 14.876], [-8.882, 1.374, 14.876], [-4.441, 1.374, 14.876], [0.0, 1.374, 14.876], [-15.544, 5.495, 14.071], [-11.103, 5.495, 14.071], [-6.662, 5.495, 14.071], [-2.221, 5.495, 14.071], [-19.986, 5.495, 14.071], [-15.544, 2.747, 14.071], [-11.103, 2.747, 14.071], [-6.662, 2.747, 14.071], [-2.221, 2.747, 14.071], [-19.986, 2.747, 14.071], [-17.765, 5.495, 12.449], [-13.324, 5.495, 12.449], [-8.882, 5.495, 12.449], [-4.441, 5.495, 12.449], [0.0, 5.495, 12.449], [-17.765, 2.747, 12.449], [-13.324, 2.747, 12.449], [-8.882, 2.747, 12.449], [-4.441, 2.747, 12.449], [0.0, 2.747, 12.449], [-15.544, 1.374, 11.665], [-11.103, 1.374, 11.665], [-6.662, 1.374, 11.665], [-2.221, 1.374, 11.665], [-19.986, 1.374, 11.665], [-15.544, 4.121, 11.665], [-11.103, 4.121, 11.665], [-6.662, 4.121, 11.665], [-2.221, 4.121, 11.665], [-19.986, 4.121, 11.665], [-17.765, 1.374, 10.045], [-13.324, 1.374, 10.045], [-8.882, 1.374, 10.045], [-4.441, 1.374, 10.045], [0.0, 1.374, 10.045], [-17.765, 4.121, 10.045], [-13.324, 4.121, 10.045], [-8.882, 4.121, 10.045], [-4.441, 4.121, 10.045], [0.0, 4.121, 10.045], [-15.544, 2.747, 9.231], [-11.103, 2.747, 9.231], [-6.662, 2.747, 9.231], [-2.221, 2.747, 9.231], [-19.986, 2.747, 9.231], [-15.544, 5.495, 9.231], [-11.103, 5.495, 9.231], [-6.662, 5.495, 9.231], [-2.221, 5.495, 9.231], [-19.986, 5.495, 9.231], [-17.765, 2.747, 7.644], [-13.324, 2.747, 7.644], [-8.882, 2.747, 7.644], [-4.441, 2.747, 7.644], [0.0, 2.747, 7.644], [-17.765, 5.495, 7.644], [-13.324, 5.495, 7.644], [-8.882, 5.495, 7.644], [-4.441, 5.495, 7.644], [0.0, 5.495, 7.644], [-15.544, 4.121, 7.0], [-11.103, 4.121, 7.0], [-6.662, 4.121, 7.0], [-2.221, 4.121, 7.0], [-19.986, 4.121, 7.0], [-15.544, 1.374, 7.0], [-11.103, 1.374, 7.0], [-6.662, 1.374, 7.0], [-2.221, 1.374, 7.0], [-19.986, 1.374, 7.0]]}, "structure_after_dft": {"cell_A": [[0.0, 5.495, 0.0], [-22.206, 0.0, 0.0], [0.0, 0.0, 29.673]], "symbols": ["Mo", "S", "S", "Mo", "S", "S", "Mo", "S", "S", "Mo", "S", "S", "Mo", "S", "S", "Mo", "S", "S", "Mo", "S", "S", "Mo", "S", "S", "Mo", "S", "S", "Mo", "S", "S", "Mo", "S", "S", "Mo", "S", "S", "Mo", "S", "S", "Mo", "S", "S", "Re", "Re", "Re", "Re", "Re", "Re", "Re", "Re", "Re", "Re", "Re", "Re", "Re", "Re", "Re", "Re", "Re", "Re", "Re", "Re", "Re", "Re", "Re", "Re", "Re", "Re", "Re", "Re", "Re", "Re", "Re", "Re", "Re", "Re", "Re", "Re", "Re", "Re", "Re", "Re", "Re", "Re", "Re", "Re", "Re", "Re", "Re", "Re", "Re", "Re", "Re", "Re", "Re", "Re", "Re", "Re", "Re", "Re", "Re", "Re", "Re", "Re", "Re", "Re", "Re", "Re", "Re", "Re", "Re", "Re", "Re", "Re", "Re", "Re", "Re", "Re", "Re", "Re", "Re", "Re", "Re", "Re", "Re", "Re", "Re", "Re", "Re", "Re", "Re", "Re", "Re", "Re", "Re", "Re", "Re", "Re", "Re", "Re", "Re", "Re"], "positions_A": [[-35.22, 3.675, 21.067], [-35.248, 5.535, 22.584], [-35.233, 5.513, 19.475], [-36.843, 6.435, 21.023], [-36.829, 8.258, 22.582], [-36.754, 8.257, 19.432], [-32.09, 3.678, 21.074], [-32.071, 5.518, 22.615], [-32.008, 5.511, 19.487], [-33.641, 6.452, 21.043], [-33.659, 8.255, 22.627], [-33.673, 8.254, 19.453], [-28.882, 3.706, 21.072], [-28.883, 5.508, 22.662], [-28.882, 5.511, 19.502], [-30.446, 6.423, 21.099], [-30.481, 8.277, 22.622], [-30.49, 8.258, 19.503], [-25.674, 3.677, 21.078], [-25.694, 5.519, 22.618], [-25.754, 5.511, 19.491], [-27.318, 6.423, 21.1], [-27.285, 8.276, 22.624], [-27.271, 8.258, 19.504], [-22.544, 3.675, 21.07], [-22.514, 5.535, 22.588], [-22.529, 5.513, 19.478], [-24.122, 6.453, 21.047], [-24.104, 8.255, 22.632], [-24.094, 8.255, 19.46], [-19.374, 3.698, 21.011], [-19.356, 5.508, 22.584], [-19.304, 5.506, 19.404], [-20.918, 6.434, 21.026], [-20.932, 8.258, 22.583], [-21.008, 8.257, 19.436], [-16.182, 3.697, 21.01], [-16.198, 5.508, 22.582], [-16.253, 5.506, 19.404], [-17.778, 6.425, 21.046], [-17.777, 8.284, 22.565], [-17.778, 8.262, 19.458], [-17.768, 2.739, 17.127], [-13.362, 2.738, 17.239], [-8.789, 2.738, 17.186], [-4.535, 2.738, 17.189], [0.043, 2.738, 17.236], [-17.763, -0.01, 17.257], [-13.261, -0.008, 17.148], [-8.965, -0.01, 17.214], [-4.356, -0.01, 17.213], [-0.067, -0.008, 17.151], [-15.543, 4.14, 16.41], [-11.094, 4.127, 16.413], [-6.662, 4.16, 16.408], [-2.229, 4.126, 16.413], [-19.987, 4.141, 16.41], [-15.537, 1.384, 16.413], [-11.099, 1.406, 16.408], [-6.661, 1.376, 16.413], [-2.224, 1.407, 16.408], [-19.994, 1.384, 16.413], [-17.765, 4.121, 14.867], [-13.324, 4.121, 14.867], [-8.882, 4.121, 14.867], [-4.441, 4.121, 14.867], [0.0, 4.121, 14.867], [-17.765, 1.374, 14.867], [-13.324, 1.374, 14.867], [-8.882, 1.374, 14.867], [-4.441, 1.374, 14.867], [0.0, 1.374, 14.867], [-15.544, 5.495, 14.08], [-11.103, 5.495, 14.08], [-6.662, 5.495, 14.08], [-2.221, 5.495, 14.08], [-19.986, 5.495, 14.08], [-15.544, 2.747, 14.08], [-11.103, 2.747, 14.08], [-6.662, 2.747, 14.08], [-2.221, 2.747, 14.08], [-19.986, 2.747, 14.08], [-17.765, 5.495, 12.475], [-13.324, 5.495, 12.475], [-8.882, 5.495, 12.475], [-4.441, 5.495, 12.475], [0.0, 5.495, 12.475], [-17.765, 2.747, 12.475], [-13.324, 2.747, 12.475], [-8.882, 2.747, 12.475], [-4.441, 2.747, 12.475], [0.0, 2.747, 12.475], [-15.544, 1.374, 11.682], [-11.103, 1.374, 11.682], [-6.662, 1.374, 11.682], [-2.221, 1.374, 11.682], [-19.986, 1.374, 11.682], [-15.544, 4.121, 11.682], [-11.103, 4.121, 11.682], [-6.662, 4.121, 11.682], [-2.221, 4.121, 11.682], [-19.986, 4.121, 11.682], [-17.765, 1.374, 10.071], [-13.324, 1.374, 10.071], [-8.882, 1.374, 10.071], [-4.441, 1.374, 10.071], [0.0, 1.374, 10.071], [-17.765, 4.121, 10.071], [-13.324, 4.121, 10.071], [-8.882, 4.121, 10.071], [-4.441, 4.121, 10.071], [0.0, 4.121, 10.071], [-15.544, 2.747, 9.28], [-11.103, 2.747, 9.28], [-6.662, 2.747, 9.28], [-2.221, 2.747, 9.28], [-19.986, 2.747, 9.28], [-15.544, 5.495, 9.28], [-11.103, 5.495, 9.28], [-6.662, 5.495, 9.28], [-2.221, 5.495, 9.28], [-19.986, 5.495, 9.28], [-17.765, 2.747, 7.703], [-13.324, 2.747, 7.703], [-8.882, 2.747, 7.703], [-4.441, 2.747, 7.703], [0.0, 2.747, 7.703], [-17.765, 5.495, 7.703], [-13.324, 5.495, 7.703], [-8.882, 5.495, 7.703], [-4.441, 5.495, 7.703], [0.0, 5.495, 7.703], [-15.544, 4.121, 7.018], [-11.103, 4.121, 7.018], [-6.662, 4.121, 7.018], [-2.221, 4.121, 7.018], [-19.986, 4.121, 7.018], [-15.544, 1.374, 7.018], [-11.103, 1.374, 7.018], [-6.662, 1.374, 7.018], [-2.221, 1.374, 7.018], [-19.986, 1.374, 7.018]]}}], "notes_on_the_results": {"notes": ["the sheet is chemically bound, by over 1 J/m², so mixed states may lie in its gap, and the barriers only say where the free sheet's edges would lie"]}, "run_times": ["starting structure from the learned potential PET-MAD, 2 runs (122 to 142 atoms): 70 to 76 s each on 16 vCPUs (AMD EPYC).", "r²SCAN+rVV10 relaxation in our DFT code, 2 runs (122 to 142 atoms): 648 to 1,057 s each on 60 vCPUs (AMD EPYC).", "r²SCAN+rVV10 single point in our DFT code, 2 runs (122 to 142 atoms): 248 to 283 s each on 60 vCPUs (AMD EPYC).", "r²SCAN+rVV10 single points on the whole and its two parts in our DFT code, 2 runs (122 to 142 atoms): 337 to 632 s each on 60 vCPUs (AMD EPYC, Intel Xeon)."]}